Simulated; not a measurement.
{"formula": "AgTaO3", "space_group": "R3c", "property": "the gap in a hybrid made for molecules, with unscreened exchange at long range", "method": {"name": "a long-range corrected hybrid, starting from the crystal as relaxed in r²SCAN", "program": "dft", "settings": {"hybrid": "LC-wPBE"}, "run_in": "LC-ωPBE", "as_run": ["The DFT code calculated the crystal as relaxed in r²SCAN, with no atom moved, in LC-ωPBE, which has no exact exchange at short range and 100% at long range, on PBE."], "in_general": "CAM-B3LYP (Yanai et al., 2004) and LC-ωPBE (Vydrov and Scuseria, 2006) lack a crystal's screening. Spin–orbit coupling and zero-point motion are left out. Allowing for those, in our tests CAM-B3LYP's gaps were 1 to 3 eV too wide in semiconductors and main-group oxides, and LC-ωPBE's 4 to 5, reaching 5 and 7 with partly filled d shells. CAM-B3LYP was within about 1 eV in alkali halides and alkaline-earth fluorides. The DFT code gives the levels and the moments. Our own scripts find the band edges, taking levels between the k-mesh's points from a like hybrid of shorter range."}, "notes": ["The DFT code calculated the crystal as relaxed in r²SCAN, with no atom moved, in LC-ωPBE, which has no exact exchange at short range and 100% at long range, on PBE."], "structure": {"cell": {"a": 5.522, "c": 13.766}, "sites": [["Ag", "6a", 0, 0, 0], ["Ta", "6a", 0, 0, 0.2511], ["O", "18b", -0.0006, 0.4417, 0.4982]], "relaxed_in": "r²SCAN", "starting_structure": "a measured one from the Crystallography Open Database"}, "values": {"band_gap_by_LC-ωPBE_in_eV": 8.75}, "notes_on_the_results": {"notes": ["Band gap (LC-ωPBE): 8.75 eV, indirect, from a point near k = (0.53, 0, 0.11) to the zone-boundary point k = (0, 0.5, 1). The least direct gap is 8.83 eV, at the zone-boundary point k = (0, 0.5, 1). r²SCAN's own gap is 2.34 eV, and its least direct gap is 2.43 eV. Here k is in the reciprocal axes of the conventional cell."]}, "run_times": {"this_calculation": ["LC-ωPBE single point (10 atoms, 4×4×4 k-mesh): 29 s on 16 vCPUs (AMD EPYC).", "The DFT code, double-range-separated hybrid single point with band energies (10 atoms, 4×4×4 k-mesh, bands at 2 k-points): 22 s on 16 vCPUs (AMD EPYC).", "Together these used 14 vCPU-minutes."]}}